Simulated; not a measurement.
{"formula": "Y2MgAu3Ga4", "space_group": "P-4m2", "property": "Mössbauer parameters", "of": {"nucleus": "197Au"}, "method": {"name": "r²SCAN", "program": "dft", "known_error": "Those of linear gold(I) were 11 to 38% too small, and those of square-planar gold(III) up to 1.9 mm/s off, most of all where the measured one is near zero."}, "notes": ["Spin–orbit coupling is left out, which can move the gradients at and beside Au. In our tests it moved some heavy elements' by next to nothing, and Bi's in Bi₂Se₃ by over half.", "The line was fitted to shifts from −1.47 to +2.45 mm/s, so one outside that range may be further off."], "values": {"sites": {"Au1": {"isomer_shift_mm_per_s": null, "quadrupole_splitting_mm_per_s": -0.86, "Vzz_1e21_V_per_m2": -8.1, "asymmetry": 0, "Vzz_axis": "along c"}, "Au2": {"isomer_shift_mm_per_s": null, "quadrupole_splitting_mm_per_s": -0.5, "Vzz_1e21_V_per_m2": -4.7, "asymmetry": 0.22, "Vzz_axis": "along c (towards a neighbouring Ga)"}}}, "structure": {"cell": {"a": 4.146, "c": 11.427}, "sites": [["Y", "2g", 0, 0.5, 0.2525], ["Mg", "1a", 0, 0, 0], ["Au", "1b", 0.5, 0.5, 0], ["Au", "2g", 0, 0.5, 0.6375], ["Ga", "1c", 0.5, 0.5, 0.5], ["Ga", "1d", 0, 0, 0.5], ["Ga", "2g", 0, 0.5, 0.8542]], "relaxed_in": "r²SCAN", "starting_structure": "a calculated one from the Alexandria database"}, "ground_state": {"method": "r²SCAN", "program": "dft", "energy_above_hull_meV_per_atom": 50, "magnetic_order": "none"}, "notes_on_the_results": {"notes": ["The parameters are for atoms at rest. Velocities are for the γ ray of 77.3 keV. The splitting has the sign of eQVzz, for the ground level's tabulated quadrupole moment Q of +547 mb (Stone, IAEA, INDC(NDS)-0833, 2021). A site's number counts its element's sites in the structure's order.", "At Au1 the isomer shift comes out as +3.35 mm/s.", "At Au2 the isomer shift comes out as +4.50 mm/s.", "By Löwdin's projections in the DFT code, Au1's d orbitals hold 9.62 electrons, and dxy + dx²−y² − (dxz + dyz)/2 − dz² is +0.04, with z along the axis of Vzz; Au2's d orbitals hold 9.52 electrons, and dxy + dx²−y² − (dxz + dyz)/2 − dz² is +0.02, with z along the axis of Vzz. These counts move charge from anions to cations, so they compare only between sites with like neighbours, and to about 0.03 electron. A positive imbalance makes Vzz more positive, but uneven p orbitals, which aren't counted, often outweigh it.", "The isomer shift is against a source in Pt, from the density at the nucleus by a straight line that is fitted to the measured shifts of 12 sites. It misses those by nearly a fifth of their range, so the shift isn't given as a value."]}, "run_times": {"this_property": ["r²SCAN single point with electric field gradients (10 atoms, 1,960 k-points): 86 s on 4 vCPUs (Intel Xeon).", "r²SCAN single point with electric field gradients on a coarser k-mesh as a check (10 atoms, 968 k-points): 89 s on 4 vCPUs (Intel Xeon).", "r²SCAN single point (10 atoms, 432 k-points): 72 s on 4 vCPUs (Intel Xeon).", "Together these used 16 vCPU-minutes."]}}